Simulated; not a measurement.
{"formula": "Sr2CaBiO6", "space_group": "R-3", "property": "band gap", "method": {"name": "HSE06, without phonons or spin–orbit coupling", "program": "dft", "known_error": "In our tests HSE06 and r²SCAN disagreed on which magnets are half-metals, as on Co₂MnSi and Co₂FeSi, and we have no test of one spin's gap against measurement."}, "notes": ["HSE06 exaggerates a metal's splitting of the spins, and can make a half-metal of one that really has no such gap, or no moments.", "The calculation keeps the crystal's symmetry, so it could miss a gap that needs orbitals or charges to order, or atoms to pair.", "The remaining notes are on the crystal's structure and ground state.", "r²SCAN can give a metal moments that are too large, or that the real one lacks, and can choose the wrong order."], "caution": "The crystal's structure or ground state is in some doubt; see the notes after the results.", "values": {"band_gap_eV": 0.0, "gap_of_one_spin_eV": 4.22}, "structure": {"cell": {"a": 6.057, "c": 14.346}, "sites": [["Sr", "6c", 0, 0, 0.2582], ["Ca", "3a", 0, 0, 0], ["Bi", "3b", 0, 0, 0.5], ["O", "18f", 0.0235, 0.4238, 0.2499]], "relaxed_in": "r²SCAN", "starting_structure": "a calculated one from the Open Quantum Materials Database"}, "ground_state": {"method": "r²SCAN", "program": "dft", "energy_above_hull_meV_per_atom": 98, "band_gap_eV": 0.0, "band_gap_with_spin_orbit_eV": 0.0, "magnetic_order": "ferromagnetic"}, "notes_on_the_results": {"notes": ["It is a half-metal in HSE06: the majority spin has a gap of 4.22 eV, with the Fermi level about 0.5 eV above the gap's lower edge.", "In r²SCAN it is a half-metal too.", "The remaining notes are on the crystal's structure and ground state.", "The crystal's carriers and moments are those of holes in its anions' p bands. A functional without exact exchange spreads such holes too far, and so can a hybrid on the same symmetric structure. A real crystal would probably trap them, on single anions or in bonds between two, and not be a magnetic metal."]}, "run_times": {"this_property": ["HSE06 single point with band energies (10 atoms, 98 k-points, bands at 9 k-points, spin-polarised): 34 s on 16 vCPUs (AMD EPYC)."]}}